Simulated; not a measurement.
{"formula": "AgPtSe4", "space_group": "Imma", "property": "orbital make-up of the electronic states", "method": {"name": "r²SCAN+rVV10, with Löwdin's projections of the states", "program": "our DFT code", "known_error": "In our tests on 61 crystals, our DFT code and VASP agreed within 0.05 eV on a centre and 1 point on a share nine times in ten, but another choice of orbitals often changes a share by 10 to 60% of itself, and typically moves a centre by 0.1 eV, or by 0.3 for an early metal's d and 0.7 for a metal's p."}, "notes": ["Our DFT code projects the states on free atoms' orbitals, made orthogonal by Löwdin's method, and our own script averages over energy, so counts and shares are approximate.", "A shell's centre is the mean energy of the middle 80% of its filled states, over all its element's atoms, and its marks are the means around their 10% and 90% points. Its count includes its share of the bonds, so a formally empty shell has one too.", "Energies are from the Fermi level, and states are counted down to −12 eV, or −17 for Se 4p. A shell may have gaps between its marks, so its centre is a mean and needn't be a level. Weight in a distant band can pull a mark far out, and the centre too.", "Densities of states are of both spins, and are converged to about 5%, except beside narrow peaks and in dips. Those at the Fermi level are averaged over about 0.1 eV, so beside a steep edge they take in its tail.", "The rest of the states lies in shells that aren't named, such as most elements' outer s, or in no orbital, as between the atoms. Most metals' empty p shells aren't projected on, so their neighbours' counts and shares take in part of that weight.", "These states are calculated without spin–orbit coupling, which would split Pt 5d and Se 4p."], "values": {"filled_shells": {"Ag 4d": {"electrons_per_atom": 9.7, "centre_eV": -4.0, "lower_mark_eV": -5.2, "upper_mark_eV": -2.6}, "Pt 5d": {"electrons_per_atom": 8.4, "centre_eV": -4.14, "lower_mark_eV": -5.8, "upper_mark_eV": -1.8}, "Se 4p": {"electrons_per_atom": 4.3, "centre_eV": -3.24, "lower_mark_eV": -6.1, "upper_mark_eV": -0.8}}, "states_at_the_fermi_level_per_eV_per_atom": 0.32, "mean_states_per_eV_per_atom_in_ranges_from_the_fermi_level": {"−1.5 to 0 eV": 0.6, "−0.3 to 0 eV": 0.45, "0 to 0.3 eV": 0.21, "0 to 1.5 eV": 0.29}, "shares_at_the_fermi_level_percent": {"Se 4p": 81, "Ag 4d": 10, "Pt 5d": 3, "the rest": 5}, "states_at_the_fermi_level_per_eV_per_atom_of_its_element": {"Ag 4d": 0.19, "Pt 5d": 0.066, "Se 4p": 0.39}}, "structure": {"cell": {"a": 6.902, "b": 7.232, "c": 11.515}, "sites": [["Ag", "4c", 0.25, 0.25, 0.25], ["Pt", "4a", 0, 0, 0], ["Se", "8h", 0, 0.0882, 0.7907], ["Se", "8i", 0.2465, 0.25, 0.0331]], "relaxed_in": "r²SCAN+rVV10", "starting_structure": "a calculated one from the Alexandria database"}, "ground_state": {"method": "r²SCAN+rVV10", "program": "our DFT code", "energy_above_hull_meV_per_atom": 109, "magnetic_order": "none"}, "notes_on_the_results": {"notes": ["Within 1.5 eV of the Fermi level the density of states, per eV and atom and averaged over about 0.1 eV, is highest (0.94) at −0.95 eV. It stays above half of that from −2.43 to −0.73 eV, which reaches beyond those 1.5 eV. Within 1.5 eV of the Fermi level it is lowest (0.14) at +0.35 eV."]}, "run_times": {"this_property": ["Our DFT code, r²SCAN+rVV10 single point with density of states (12 atoms, 6×6×6 k-mesh, 12×12×12 k-mesh for the density of states): 99 s on 16 vCPUs (Intel Xeon)."]}}